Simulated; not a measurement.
{"film": "amorphous In–Ga–Zn oxide (In:Ga:Zn = 3:2:1)", "defect": "one Cl in place of an O", "series": "Cl atoms in place of O in amorphous In–Ga–Zn oxide (In:Ga:Zn = 3:2:1), from site to site", "method": "Plane-wave PAW DFT in our DFT code, at the one k-point (¼, ¼, ¼) and at the film's own fixed lattice. r²SCAN found the structures, with the middle of a smooth cutoff at 330 eV in the searches and then at 540 eV. HSE06, DD-PBE0 and HISS are single points at those structures, at 510 eV. DD-PBE0 has 1/ε∞ = 0.267 of exact exchange, by the film's calculated ε∞, and HISS is a double range-separated hybrid. An even number of electrons was relaxed without spin, and then tested for a lower magnetic state in r²SCAN, but not in the hybrids. \"HSE06, relaxed\" is no single point, but has each structure converged again in HSE06. At each charge DFT relaxed starting structures about the site. Where a first round of those gave a form of the wanted sort, with an even number of electrons, a learned potential proposed more. The lowest form of that sort was taken, which needn't be the lowest in the cell. Where hops were searched, it then settled, step by step, into any lower minimum that it reaches with its charge kept, either over less than 0.2 eV or, if that minimum is no hop away, by a way no higher than its lowest hop. The film wasn't annealed about it. At +1 it's the ion Cl⁻ at the chosen O's site, or within 2.5 Å of it. At −1, r²SCAN searched for a form that traps two further electrons on metals, of which one lies within 4.2 Å of that site or of the ion. Where there is none, or the level (+1/−1) lies over the conduction edge, it's a shallow donor as far as this search shows, and any such trap is at most metastable. Its starts had the ion at or beside its site, so that form and level are for an ion that has had no time to diffuse away. Parting into a neutral vacancy and a distant ion is often lower, and is estimated apart, where both were calculated. That adds the vacancy's formation energy to that of the added ion that is its cell's lowest in r²SCAN, with no interaction or barrier. Charge 0 wasn't searched, since all three traps of one electron that we tested gave it to the band in a larger cell. A formation energy has the Fermi level at the same method's conduction edge, counts Cl from ½Cl₂ and O from ½O₂ at rest, and has Kumagai and Oba's correction for a charge's images. A level (q/q′) is the Fermi level at which those charges' lowest forms tie. Unless they say otherwise, levels are counted from the same method's conduction edge in the perfect cell, with its atoms at rest, so a positive one is in the band. The valence edge is that cell's highest filled level, and a level under it means that the holes would rather be in the band. Two charges' forms may lie at different places, and what is calculated from both then includes the energy of that move. The edges are from a 2×2×2 mesh through Γ. Electrons that spread over more than a quarter of the atoms are the band's, and give no value. Atoms' charges and spins, lengths and harmonic wavenumbers are r²SCAN's, the last with all but the defect's own atoms held. A free energy adds the ideal gases, those atoms' modes and an O₂'s spin states, less the chosen O's three modes for each O of the film that those atoms include or replace, and no other change in the film's vibrations or edges. To see whether the glass itself had relaxed, each of r²SCAN's forms was undone and relaxed, which can miss a gain. A form one hop away wasn't, and may include one. It's the end of a hop that was recorded, and others may end lower. In, Ga and Zn count as bonded to O, F or N within 2.65, 2.35 and 2.5 Å, and to Cl within 0.35 more. Two anions are bonded within 2.1 Å, or 2.3 with Cl. A metal's count of O leaves out an added O₂. Its bond to O is broken or made if it passes that length by 0.15 Å on both sides. Coordinates are in Å from the middle of the defect's anions, or from the O that has most of a lone hole, as are a form's distances to the chosen site and to other forms. The film's change leaves out any atom that is added or taken out, with its bonds.", "film's_making": "The film is modelled by 8 cubic, periodic and stoichiometric cells of 174 atoms, with no surface and no hydrogen of their own. A learned potential cooled each from a melt, at 10 K/ps from 1,900 to 700 K, at no pressure. r²SCAN relaxed the cells to zero pressure, though a cube keeps a shear stress of about 1 GPa, and aged them: it put a vacancy (neutral, and +2) or a proton at each O, or a hydride beside each metal atom, relaxed, undid that and relaxed again, and kept any form that was over 0.04 eV lower with no O–O or metal–metal bond. A wider search can still find lower ones. A sputtered or ALD film isn't made so, and its structure may differ.", "known_errors": "At 30 sites of ten such defects in three compositions, r²SCAN's search was repeated with up to twice the starts and other random shakes. Of their 55 forms, 51 kept their energy within 0.05 eV. The other four differed by 0.3 to 0.5 eV (20 to 35% of r²SCAN's mean gap), two each way, so a search can miss a lower form. The two that fell were among the five traps beside F or Cl, so the level (+1/−1) may well be too high, there by 0.15 eV. In cells four times as large, relaxed again in r²SCAN at the lower cutoff and with no new search, 55 formation energies moved by 0.13 eV, and 39 levels by 0.12 (root mean squares; both about 9% of that gap). Those of charged added O, of two holes and of two trapped electrons moved by up to 0.5. At the same structures, 16 r²SCAN levels differed in VASP by 0.04 eV, and 47 formation energies by 0.08 (root mean squares; 3 and 6% of that gap). At 15 sites this defect's formation energy at +1 was higher there, by 0.13 eV (9%) on average, for a reason that we haven't traced. From each method's conduction edge, 27 two-electron levels of added O, and of N, F or Cl in an O's place, lay on average 0.60 eV higher in r²SCAN than in the RPA with G₀W₀'s edge, and 0.42 higher in HSE06 (20 and 14% of G₀W₀'s gap). DD-PBE0's and HISS's differed from the RPA's by 2 and 4% of it (root mean squares).", "lab_check": "No energy or level of this defect in an amorphous film was compared with a measurement, so those and their trends with composition are unchecked. In crystals, the enthalpies of making ZnCl₂, GaCl₃ and InCl₃ from their metals' oxides and Cl₂, with O₂ given off, were compared with measured ones, at 298 K and with r²SCAN's harmonic modes. HSE06's were 0.06 eV off for each Cl (a root mean square; 25% of these small enthalpies), within our bar of 0.2 eV, r²SCAN's 28%, DD-PBE0's 24% and HISS's 9%. HSE06's changes between metals were off by 12% of the measured changes, within our bar of 50%. None has dispersion, which would lower these open crystals, so errors may cancel there. HSE06's gap of amorphous InGaZnO₄ is 21% under measured ones, and DD-PBE0's and HISS's are 8 to 9% over.", "cell": {"atoms": "In36 Ga24 Zn12 O102", "side_Å": 12.98, "film's_density_g/cm³": 6.15}, "site": "cell 5, site 73 (In2Ga), an O that was chosen at random, apart from its cell's others", "that_O_in_the_perfect_film": {"its_metals_(and_how_many_O_each_has)": "Ga at 1.84 Å (4 O), In at 2.08 Å (6 O), In at 2.11 Å (6 O)", "Bader_charge_e": -1.32, "electron's_potential_energy_over_the_mean_at_O_eV": 0.19, "atoms_within_3.5_Å_of_it_xyz": "O 0.00 0.00 0.00; Ga 1.03 -1.15 -1.00; In 0.24 1.59 -1.32; In -0.74 0.05 1.98; O -2.56 -0.19 0.88; O 1.93 0.16 -1.97; O 1.76 -2.27 0.22; O 1.89 2.23 -0.01; O -0.05 -1.99 -2.21; O 1.39 -0.39 2.71; O -0.60 -2.13 2.24; O -0.81 0.73 -3.02; Ga 1.24 -2.15 2.03; O -1.70 2.47 -1.35; Ga -1.52 -0.97 -2.80; O 0.10 2.18 2.56"}, "cell's_gap_eV": {"r²SCAN": 1.36, "HSE06": 2.47, "DD-PBE0": 3.33, "HISS": 3.4, "HSE06, relaxed": 2.52}, "calculated_static_permittivity_in_the_correction": 14.0, "charges": [{"charge": "+1", "starting_structures": "25", "it_is": "a chloride ion", "its_anions": [{"atom": "Cl", "its_metals_(and_how_many_O_each_has)": "Zn at 2.25 Å (3 O), In at 2.55 Å (4 O), Ga at 2.62 Å (4 O)", "Bader_charge_e": -0.65}], "from_the_chosen_site_Å": 1.99, "film's_change": {"furthest_move": "O by 2.08 Å", "move_over_0.5_Å": "13 O, 5 Ga and 1 In", "bonds_broken": "9 In–O, 2 Ga–O and 1 Zn–O", "bonds_made": "6 In–O and 5 Ga–O"}, "atoms_within_3.5_Å_xyz": "Cl 0.00 0.00 0.00; Zn -1.96 -0.74 -0.83; In 0.39 2.10 1.40; Ga 2.22 -0.75 1.16; O -0.22 2.78 -0.40; O 2.61 -1.04 -0.69; O 1.02 -1.85 1.99; O 2.16 1.03 1.84; O -1.57 -2.62 -0.51; O -1.97 -0.04 -2.57; Ga 2.37 -0.12 -2.22; O 0.91 -0.70 -3.15; O -2.03 -0.17 2.81", "its_own_atoms'_wavenumbers_cm⁻¹": [301, 228, 110], "formation_energy_eV": {"r²SCAN": 1.42, "HSE06": 1.66, "DD-PBE0": 2.0, "HISS": 1.98, "HSE06, relaxed": 1.69}, "of_which_the_images'_correction_in_r²SCAN_eV": 0.05, "to_add_for_a_free_energy_eV": {"against": "1 bar of Cl₂ and 0.2 bar of O₂"}}, {"charge": "−1", "starting_structures": "56, of which 32 shared their charge with a band, or had no bond to hold it", "it_is": "a chloride ion, with two electrons trapped near it", "its_anions": [{"atom": "Cl", "its_metals_(and_how_many_O_each_has)": "Zn at 2.51 Å (4 O), Ga at 2.51 Å (4 O)", "Bader_charge_e": -0.7}], "trapped_electrons": {"of_the_highest_filled_level": "In with 5 O has 19% (and gains 0.58 e), In with 5 O has 17% (and gains 0.52 e)", "closest_of_those_metals": "In–In at 3.07 Å, against 3.77 in the perfect film"}, "from_the_chosen_site_Å": 2.92, "film's_change": {"furthest_move": "O by 0.81 Å", "move_over_0.5_Å": "3 O and 1 Ga", "bonds_broken": "1 Zn–O", "bonds_made": "2 Ga–O"}, "atoms_within_3.5_Å_xyz": "Cl 0.00 0.00 0.00; Zn -2.33 0.79 0.50; Ga 1.80 1.45 -0.98; O 0.55 1.33 -2.35; O -2.29 -1.30 0.99; O 2.46 1.19 0.72; Ga -0.99 -2.60 0.89; O 0.78 -2.50 1.40; O -0.11 0.99 2.84; Zn 1.61 -2.53 -0.43; O -2.48 1.28 -1.39; Ga 1.71 0.93 2.46; O -0.54 -2.97 -0.93; Ga -1.18 2.00 -2.39; O 1.80 -1.61 -2.36; Ga 0.96 -0.23 -3.31", "its_own_atoms'_wavenumbers_cm⁻¹": [253, 192, 135], "trapped_electrons'_Kohn–Sham_level_from_the_conduction_edge_eV": {"r²SCAN": -0.14, "HSE06": -0.63, "DD-PBE0": -1.38, "HISS": -1.09, "HSE06, relaxed": -0.8}, "formation_energy_eV": {"r²SCAN": 4.16, "HSE06": 4.11, "DD-PBE0": 3.77, "HISS": 4.1, "HSE06, relaxed": 4.04}, "of_which_the_images'_correction_in_r²SCAN_eV": 0.09, "to_add_for_a_free_energy_eV": {"against": "1 bar of Cl₂ and 0.2 bar of O₂"}}], "between_the_charges'_forms_in_r²SCAN_Å": {"+1 and −1": 1.8}, "levels_from_the_conduction_edge_eV": {"(+1/−1)": {"r²SCAN": 1.37, "HSE06": 1.23, "DD-PBE0": 0.88, "HISS": 1.06, "HSE06, relaxed": 1.17}}, "stablest_of_these_charges_at_the_conduction_edge,_before_any_hop": {"r²SCAN": "+1", "HSE06": "+1", "DD-PBE0": "+1", "HISS": "+1", "HSE06, relaxed": "+1"}, "those_methods_agree_on_it": true, "formation_energy_of_this_site's_bare_vacancy,_before_any_settling_elsewhere,_by_charge_eV": {"+2": {"r²SCAN": 2.71, "HSE06": 2.82, "DD-PBE0": 3.59, "HISS": 3.87, "HSE06, relaxed": 2.83}, "0": {"r²SCAN": 3.65, "HSE06": 3.45, "DD-PBE0": 3.51, "HISS": 3.95, "HSE06, relaxed": 3.43}}, "if_it_parts_into_that_vacancy_and_a_distant_ion": {"added_ions_compared_in_this_cell": 1, "formation_energy_of_the_lowest_at_−1_eV": {"r²SCAN": 0.06, "HSE06": 0.22, "DD-PBE0": -0.18, "HISS": -0.32, "HSE06, relaxed": 0.18}, "its_sum_with_the_neutral_vacancy's_eV": {"r²SCAN": 3.71, "HSE06": 3.67, "DD-PBE0": 3.33, "HISS": 3.64, "HSE06, relaxed": 3.61}, "that_sum_over_the_searched_form_at_−1_eV": {"r²SCAN": -0.45, "HSE06": -0.44, "DD-PBE0": -0.44, "HISS": -0.46, "HSE06, relaxed": -0.43}, "level_(+1/−1)_with_that_sum,_from_the_conduction_edge_eV": {"r²SCAN": 1.14, "HSE06": 1.01, "DD-PBE0": 0.66, "HISS": 0.83, "HSE06, relaxed": 0.96}}, "notes": ["At charge +1, this is the form into which it settled while its hops were searched, 0.25 eV under the first search's lowest in r²SCAN. ", "At charge −1 the ion lies 2.9 Å from its site, so that form may be better seen as an added ion near a neutral vacancy.", "At charge +1, it settled outside the places or the bonding that were searched, and the values are for where it went.", "At charge +1, the film doesn't go back once the defect is undone, but in r²SCAN stays 0.62 eV over where it began.", "At charge −1, in r²SCAN, the highest filled level lies over the conduction edge or within 0.3 eV of it, so in a larger cell the band may take its electrons.", "In r²SCAN, HSE06, DD-PBE0, HISS and relaxed HSE06 it's a shallow donor here, unless the ion can leave its site behind, and this form at −1 is at most metastable."], "note_on_the_runs": "A run of rough relaxations has up to four, with the time of all and the steps of the longest.", "run_times": ["rough r²SCAN relaxations of a search, in our DFT code, 55 runs (174 atoms): 57 to 2,136 s each on 4 vCPUs (AMD EPYC, AMD EPYC 9755, Intel Xeon).", "relaxations with a learned potential, and not DFT (174 atoms): 7 s on one shared H100.", "r²SCAN relaxation and single point, in our DFT code, 5 runs (174 atoms): 168 to 339 s each on 8 vCPUs (AMD EPYC, AMD EPYC 9755).", "single points in HSE06, DD-PBE0, HISS, with the search for lower states, in our DFT code, 4 runs (174 atoms): 40 to 47 s each on one H100.", "HSE06 relaxation and single point, in our DFT code, 4 runs (174 atoms): 24 to 31 s each on one H100.", "r²SCAN force constants by finite differences, in our DFT code, 4 runs (174 atoms): 215 to 847 s each on 8 vCPUs (AMD EPYC, AMD EPYC 9755, Intel Xeon).", "the molecule Cl₂ in each method, with its modes, in our DFT code (2 atoms): 168 s on 8 vCPUs (AMD EPYC).", "the molecule O₂ in each method, in our DFT code (2 atoms): 291 s on 8 vCPUs (AMD EPYC).", "single points in r²SCAN, HSE06, DD-PBE0, HISS, with the search for lower states, in our DFT code (174 atoms): 139 s on one H100.", "single points in HSE06, with the search for lower states, in our DFT code (174 atoms): 41 s on one H100."]}